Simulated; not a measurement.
{"step": "NiCl2* + BH2* → NiCl* + BH2Cl*", "face": "Ni(111)", "about": "Part of a network of reactions for the thermal atomic layer deposition of Ni on itself. The slab was cut from the crystal at rev-vdW-DF2's lattice (a = 3.497 Å), and is 6.1 Å thick, with its lowest 50% of atoms held. It's a magnet in rev-vdW-DF2, with up to 0.7 μB on an atom, and the learned potentials that proposed its structures take no spin. In rev-vdW-DF2's tests of this slab with Cl, CO and an adatom, a finer k-mesh than the energies' moved an energy of adsorption by up to 0.01 eV (0.8%), a wider cell (where the site was the same) by 0.007 eV (0.4%), and more held layers by 0.01 eV (0.6%), where the percentages are of those energies' mean size. r²SCAN+rVV10 makes the clean slab a stronger magnet than rev-vdW-DF2 does (0.81 μB an atom against 0.65), and can stand apart on it: counted from CH₄ and H₂, it puts a C atom 0.48 eV higher, against at most 0.13 on the pure metals without spin.", "method": "Plane-wave PAW DFT in our DFT code. rev-vdW-DF2 made the structures and vibrations, from starts that learned potentials proposed, and r²SCAN+rVV10, optB88-vdW and RPBE are single points on those structures. optB88-vdW is close kin to rev-vdW-DF2, so their agreement shows little, and RPBE has no dispersion, so it binds large fragments too weakly. A star marks what is adsorbed. Each fragment is alone in its cell on a clean face, where a film that grows is crowded and rough. Energies are electronic, with no zero-point energy unless they say so. The slab is Ni64, with its lowest 32 atoms held, in a cell of 0.85 nm² by 22.5 Å, with a dipole correction. Its k-mesh is 2×2 shifted for structures and 3×3 shifted for energies, which are extrapolated from a Gaussian smearing of 0.2 eV. Each energy had a search for lower electronic states. rev-vdW-DF2's also tested for a magnet, and the other methods have spin only where it found one. Wavenumbers are with the slab held still, so by the reduced mass the stretch of a bond to one of its atoms is too low, by up to about half where that atom is much the lighter. Reactants and products are each at their lowest found, and apart, from runs that aren't among those timed here. For a metal complex that any cycle doses, a whole silane, H2, O2, O3 and N2O, that is only among the forms in which it lands from the gas. Atoms count as bonded within 1.22 times the sum of their covalent radii plus 0.1 Å, and hollows of different stacking aren't told apart.", "search": "The learned potential PET-MAD began 36 scans and 80 guesses with the bonds half made, and refined the lowest, which it also tried at 24 other places. Another learned potential climbed from 32 copies of the lowest tops. DFT tried 2 of the lowest paths, and a lower one may exist. Moves between sites and conformers are taken to be faster than the step. One calculator jumped between all these structures, which is the likely cause of any warning on its trajectory's energy.", "known_errors": ["Against 15 barriers of small molecules on Ru, Rh, Ir and NiAl, derived from measurements (three are those of functionals that match molecular beams, one of them RPBE), the mean absolute error was 0.41 eV (46% of the mean size) in rev-vdW-DF2, 0.50 (55%) in r²SCAN+rVV10, 0.35 (39%) in optB88-vdW and 0.16 (18%) in RPBE. On average rev-vdW-DF2 put the 7 from the gas 0.56 eV (77%) too low, the 5 splittings on the surface 0.29 eV (31%) too low and the 3 recombinations 0.28 eV (22%) too high. In rev-vdW-DF2, 29 differences between them of over 0.2 eV (0.87 on average) were 58% off, and 86% had the right sign. So rev-vdW-DF2 missed our pass mark (0.2 eV and 25%, with differences under 50% off and 85% right in sign). RPBE met it. Trends between faces are barely tested. No measured case had a halogen, a precursor or a large ligand, or was on Mo or a silicide.", "In all 26 whole reactions that were checked against tabulated enthalpies (of metal halides, carbonyls and RuO₄), all four methods put the way from the gaseous precursor to the film too far uphill, by a mean 1.6 to 1.9 eV a molecule (47% to 57% of the mean size). Their spread doesn't show this error, and how it's shared among the steps is unknown.", "A random 162 steps were searched again on PET-MAD alone, about three times as hard and from another seed. In rev-vdW-DF2 its top was over 0.1 eV lower (about 14% of a typical barrier) in 24, and that much higher in 11. Only 10 of the lower ones were converged saddles that lead to the products, and those were at most 0.5 eV lower.", "As a test of the program alone, VASP made r²SCAN+rVV10 single points on the same structures for 1099 steps of smaller fragments without spin. Its barriers differed from our DFT code's by a mean 0.004 eV (0.6% of their mean size), and by at most 0.03."], "outcome": "On the lowest proposed path DFT couldn't converge this step's saddle, so the barrier is only an estimate, which may be too high or too low. The top is no stationary point: DFT relaxed it with its reacting coordinates held where PET-MAD's path was highest, and with springs on any other bond within the adsorbate that was about to part. ", "reaction_energy_eV": {"rev-vdW-DF2": 0.49, "r²SCAN+rVV10": 0.42, "optB88-vdW": 0.49, "RPBE": 0.38, "range": "0.11 eV, 25% of their mean size (0.07 eV without RPBE)", "signs": "agree"}, "in_rev-vdW-DF2": {"apart": {"NiCl2*": "Ni to 3 Ni; Cl to 2 Ni; Cl to 1 Ni", "BH2*": "B to 3 Ni; H to 1 Ni", "NiCl*": "Ni to 3 Ni; Cl to 1 Ni", "BH2Cl*": "B to 3 Ni; H to 1 Ni (×2); Cl to 1 Ni"}, "at_the_top": {"bonds_to_the_slab_Å": {"Ni1–Ni(s)": [2.27, 2.31, 2.43], "Cl2–Ni(s)": [2.51], "Cl3–Ni(s)": [2.3], "B4–Ni(s)": [2.01, 2.02, 2.11], "H5–Ni(s)": [1.67], "H6–Ni(s)": [1.68]}, "own_bonds_Å": {"Ni1–Cl3": 2.18, "Cl2–B4": 1.89, "B4–H5": 1.3, "B4–H6": 1.3}, "bader_charge_e": -0.49, "bader_charges_e": {"Ni1": 0.32, "Cl2": -0.58, "Cl3": -0.47, "B4": 1.1, "H5": -0.43, "H6": -0.44}, "work_function_eV": {"clean": 5.33, "with_it": 5.18}, "d_band_centre_of_the_bonded_atoms_when_clean_eV": -1.46, "moment_of_the_cell_μB": {"clean": 41.45, "with_it": 41.53}, "largest_move_of_a_slab_atom_Å": 0.17, "wavenumbers_cm-1": "46 52 67 73 108 160 169 206 278 373 389 585 609 818 1061 1235 1832 1894", "structure_Å": "Ni1 0.00 0.00 1.77; Cl2 2.35 -1.57 2.62; Cl3 0.02 2.09 2.41; B4 3.71 -0.87 1.51; H5 3.79 0.41 1.72; H6 4.82 -1.49 1.77; Ni(s) 1.18 0.48 -0.10; Ni(s) -0.10 -1.68 0.02; Ni(s) -1.35 0.46 -0.04; Ni(s) 2.36 -1.69 0.11; Ni(s) -0.08 2.60 0.17; Ni(s) 4.89 -1.70 0.10; Ni(s) 3.64 0.52 0.07"}}, "run_times": ["a search for a fragment's poses with the learned potential PET-MAD (67 atoms): 439 s on 16 vCPUs (AMD EPYC).", "a search for a step's saddles with the learned potential PET-MAD (70 atoms): 3,895 s on 16 vCPUs (Intel Xeon).", "rev-vdW-DF2 search for a saddle and its ends in our DFT code, with the learned potential PET-MAD choosing the steps, 2 runs (70 atoms): 650 to 1,124 s each on 16 vCPUs (AMD EPYC).", "rev-vdW-DF2 relaxation of a slab in our DFT code (64 atoms): 78 s on 16 vCPUs (AMD EPYC).", "rev-vdW-DF2 single point on a slab in our DFT code, with a search for lower electronic states, 3 runs (64 to 70 atoms): 145 to 297 s each on 16 vCPUs (AMD EPYC, Intel Xeon).", "r²SCAN+rVV10 single point on a slab in our DFT code, with a search for lower electronic states, 2 runs (64 to 70 atoms): 501 to 550 s each on 16 vCPUs (AMD EPYC, Intel Xeon).", "optB88-vdW single point on a slab in our DFT code, with a search for lower electronic states, 2 runs (64 to 70 atoms): 158 to 460 s each on 16 vCPUs (AMD EPYC, Intel Xeon).", "RPBE single point on a slab in our DFT code, with a search for lower electronic states, 2 runs (64 to 70 atoms): 182 to 316 s each on 16 vCPUs (AMD EPYC, Intel Xeon).", "searches for saddles and their ends with a learned potential, and not DFT (70 atoms): 20 s on one shared H100.", "rev-vdW-DF2 force constants of an adsorbate by finite differences in our DFT code (70 atoms): 1,032 s on 16 vCPUs (Intel Xeon)."]}